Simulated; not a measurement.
{"formula": "Rb4Ca3H10", "space_group": "I4/mmm", "property": "effective masses", "method": {"name": "r²SCAN without spin–orbit coupling or phonons, as the bare bands' conductivity masses, averaged over each edge's carriers at 300 K", "program": "The DFT code and BoltzTraP2 26.3.1", "known_error": "We have no test on bands as narrow as its holes', whose masses depend strongly on the functional, and whose real carriers often hop as small polarons, while in our tests the electrons' masses of 12 semiconductors were 8% off HSE06's."}, "notes": ["A carrier's mass is the harmonic mean over directions.", "The distance to the next band is the least at one k-point, among the states within 0.1 eV of the edge.", "Coordinates of k are in the reciprocal axes of the conventional cell.", "The remaining notes are on the crystal's structure and ground state.", "The gap in r²SCAN is typically 20 to 30% too narrow, by our tests."], "structure": {"cell": {"a": 4.504, "c": 32.804}, "sites": [["Rb", "4e", 0, 0, 0.2963], ["Rb", "4e", 0, 0, 0.4314], ["Ca", "2a", 0, 0, 0], ["Ca", "4e", 0, 0, 0.1381], ["H", "4c", 0, 0.5, 0], ["H", "4e", 0, 0, 0.069], ["H", "4e", 0, 0, 0.2079], ["H", "8g", 0, 0.5, 0.1376]], "relaxed_in": "r²SCAN", "starting_structure": "a calculated one from the Alexandria database"}, "values": {"electron_mass_mₑ": 0.84, "electron_masses_by_direction_mₑ": {"in the ab plane": 0.57, "along c": 32}, "electron_density_of_states_mass_mₑ": 2.4, "effective_density_of_conduction_states_at_300_K_per_cm3": 9.5e+19, "conduction_bottom_at": "near k = (0.48, 0, 0)", "distance_to_the_next_conduction_band_eV": 0.38, "hole_mass_mₑ": 4.4, "hole_masses_by_direction_mₑ": {"in the ab plane": 3.1, "along c": 27}, "hole_density_of_states_mass_mₑ": 7.3, "effective_density_of_valence_states_at_300_K_per_cm3": 4.9e+20, "valence_top_at": "near k = (0.48, 0, 0)", "distance_to_the_next_valence_band_eV": 0.01}, "ground_state": {"method": "r²SCAN", "program": "dft", "energy_above_hull_meV_per_atom": 7, "magnetic_order": "none"}, "run_times": {"this_property": ["r²SCAN single point with band energies, 2 runs (17 atoms, 25 k-points): 7 s (bands at 2 k-points) and 12 s (bands at 30 k-points) on 4 vCPUs (Intel Xeon).", "r²SCAN single point with band energies, 4 runs (17 atoms, 25 k-points): from 9 s (bands at 78 k-points) to 30 s (bands at 320 k-points) on 16 vCPUs, summing to 68 s.", "BoltzTraP2, band interpolation and Boltzmann transport (17 atoms, 10 bands, 200 irreducible k-points): 5 s on 4 vCPUs (AMD EPYC).", "Together these used 20 vCPU-minutes."]}}